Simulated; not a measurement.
{"formula": "La12ZrIn3", "space_group": "P4/mmm", "property": "electric field gradients and quadrupole couplings", "method": {"name": "r²SCAN", "program": "dft", "known_error": "In our tests on 74 crystals, none a known magnet or with a U, 83 quadrupole couplings lay typically 10% from the measured ones, but small ones can be far off, and in four salts with nearly degenerate d orbitals Fe's Mössbauer splittings were mostly 1.6 to 3 times too large."}, "notes": ["Spin–orbit coupling is left out, which can move the gradients at and beside In. In our tests it moved some heavy elements' by next to nothing, and Bi's in Bi₂Se₃ by over half.", "The gradients are those of the magnetic state, whose order, uneven filling of the orbitals or slight distortion can give a site a gradient or an asymmetry that the structure's symmetry forbids. An NQR line leaves out the hyperfine field of that order, which would split it."], "caution": "Some of these results are doubtful; see the notes after them.", "structure": {"cell": {"a": 5.066, "c": 20.438}, "sites": [["La", "1a", 0, 0, 0], ["La", "1b", 0, 0, 0.5], ["La", "2g", 0, 0, 0.2511], ["La", "4i", 0, 0.5, 0.1229], ["La", "4i", 0, 0.5, 0.375], ["Zr", "1c", 0.5, 0.5, 0], ["In", "1d", 0.5, 0.5, 0.5], ["In", "2h", 0.5, 0.5, 0.2519]], "relaxed_in": "r²SCAN", "starting_structure": "a calculated one from the Alexandria database"}, "values": {"sites": null}, "ground_state": {"method": "r²SCAN", "program": "dft", "energy_above_hull_meV_per_atom": 52, "magnetic_order": "ferrimagnetic", "kind_of_order_is_decided_in_this_method": false}, "notes_on_the_results": {"notes": ["The gradients are for atoms at rest. Vzz is the tensor's principal value of largest size, in 10²¹ V/m², and η its asymmetry. C_Q is the size of eQVzz/h, for ¹¹⁵In, which has spin 9/2 and Q = +772 mb (Stone, IAEA, INDC(NDS)-0833, 2021). A site's number counts its element's sites in the structure's order. None is given as a value, since a gradient at In didn't settle.", "The gradient at In1 didn't settle, since its Vzz of about −0.27 changes by 0.07 on a coarser mesh of k-points.", "At In2, Vzz = +2.61 along c and η = 0, so ¹¹⁵In has C_Q = 48.7 MHz and its highest NQR line at 8.11 MHz.", "By Löwdin's projections, In2's p orbital along the axis of Vzz holds 0.75 electrons, and the two across it 0.79 each on average. These counts move charge from anions to cations, so they compare only between sites with like neighbours, and to about 0.03 electron. In our tests an imbalance of under 0.2 electron followed the gradient poorly.", "Vzz at other sites: La1 +9.67, La2 +14.9, La3 +15.5, La4 +12.2, La5 +15.3, Zr −1.83.", "At another element's site that isn't called unsure, a coarser mesh of k-points may change the gradient by up to a quarter, or by 0.04 × 10²¹ V/m² where it is small.", "The remaining notes are on the crystal's structure and ground state.", "The magnetic order is undecided, since the lowest states are too close to rank with confidence. DFT often gives a metal weak moments that the real one lacks, so this one's may not be real."]}, "run_times": {"this_property": ["r²SCAN single point with electric field gradients, 2 runs (16 atoms, spin-polarised): 2.9 min (196 k-points) and 5.8 min (392 k-points) on 16 vCPUs (Intel Xeon).", "r²SCAN single point (16 atoms, 400 k-points, spin-polarised): 1.8 min on 16 vCPUs (AMD EPYC).", "Together these used 2.8 vCPU-hours."]}}